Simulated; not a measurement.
{"formula": "AgIr(SO4)2", "space_group": "C2/m", "property": "point defect", "of": {"defect": "interstitial H"}, "method": {"name": "DD-RSH-CAM supercell at one k-point, with the atoms held where r²SCAN left them after a search in PBEsol, and corrected for its size", "program": "VASP 6.6.1, with our DFT code for the band gap and the permittivities, and pydefect 0.10.1 for the correction"}, "notes": ["Charges from +1 to −1 were calculated, in a supercell of 96 atoms whose images lie 10.5 Å apart. There, at one mean-value k-point, away from Γ, VASP relaxed twelve defect structures with PBEsol, and then, with r²SCAN, the best at each charge that the defect held. A relaxation stops, often at its first step in the second functional, once it is predicted to gain under 4 meV more in the first or 8 meV in the second, and that gain is counted. One that runs out of steps may have up to 50 meV left. The size correction (after Kumagai and Oba) uses a static permittivity of 5.0 to 9.9 by axis.", "VASP then ran DD-RSH-CAM on four of the defect's structures and on the perfect cell, with the atoms held. Those are the states that were stable in r²SCAN or might become so, and the hybrid hasn't tested any other charge. The valence-band top is the perfect cell's highest level, moved by r²SCAN's step from its k-point to the true top, and the gap of 5.9 eV is DD-RSH-CAM's by our DFT code. These values leave out spin–orbit coupling, which hardly changes the ground state's gap. DD-RSH-CAM's share of exact exchange falls from 100% at short range to 28% at long range, which is the inverse of the crystal's electronic permittivity, and is half way between at 0.3 Å. Where a band edge is made of d levels whose shell isn't full, DD-RSH-CAM's gap can be far too wide: by 1 to 3 eV in the monoxides from MnO to NiO (Liu et al., 2020, J. Phys.: Condens. Matter 32, 015502). In our tests it is 0.7 eV too wide in TiO₂, whose shell is empty, and in LiCoO₂, whose cobalt has no moment, it is 6.5 eV where HSE06 gives 4.2.", "Only its likeliest places were calculated, so a lower one may have been missed. Only the nearest neighbours are listed, so longer bonds may be left out.", "The remaining notes are on the crystal's structure and ground state.", "r²SCAN puts Cu's and Ag's filled d levels too high, so such a compound's gap is typically 0.8 to 1.5 eV too narrow, and can close."], "caution": "Some of these results are doubtful; see the notes after them.", "structure": {"cell": {"a": 7.971, "b": 5.164, "c": 7.334, "beta": 93.21}, "sites": [["Ag", "2a", 0, 0, 0], ["Ir", "2c", 0, 0, 0.5], ["S", "4i", 0.3666, 0, 0.7143], ["O", "4i", 0.2544, 0, 0.5464], ["O", "4i", 0.2884, 0, 0.8865], ["O", "8j", 0.0209, 0.2643, 0.2932]], "relaxed_in": "r²SCAN", "starting_structure": "a calculated one, made by putting other elements into a structure from the Materials Project or the Crystallography Open Database and relaxing it with the learned potential PET-OMat"}, "values": {"host_band_gap_eV": 5.88, "stable_charges": [1, 0, -1], "transition_levels": [{"charges": "+1/0", "above_valence_band_eV": 3.1, "below_conduction_band_eV": 2.78}, {"charges": "0/-1", "above_valence_band_eV": 4.38, "below_conduction_band_eV": 1.5}]}, "ground_state": {"method": "r²SCAN", "program": "our DFT code", "energy_above_hull_meV_per_atom": 0, "magnetic_order": "none"}, "notes_on_the_results": {"notes": ["As the Fermi level rises through the gap, the defect's charge goes from +1 to 0, then −1. (+1/0) lies 3.10 eV above the valence-band top and 2.78 eV below the conduction-band bottom. (0/−1) lies 4.38 eV above the valence-band top and 1.50 eV below the conduction-band bottom.", "Counting from the valence-band top, the study from r²SCAN's energies, in HSE06's gap of 3.6 eV, has (+1/−1) at 1.94 eV. That puts (+1/−1) 1.68 eV below HSE06's conduction-band bottom.", "At a charge of +1, it has 1 O at 1.03 Å. At a charge of 0, with one unpaired electron and 90% of the atoms' spin on one Ir, it has 1 O at 1.01 Å, and 2 O atoms have moved 0.6 to 0.8 Å off their sites. At a charge of −1, it has 1 O at 0.97 Å, and one O atom has moved 1.4 Å away from it.", "At a charge of −1, DD-RSH-CAM leaves a force of 2.4 eV/Å, net of any in the perfect cell, on an atom, so that state might gain up to some tenths of an eV by relaxing.", "In r²SCAN the lowest state at a charge of −1 came from the proton's own structure, and lies 1.14 eV below the best from the other starting structures. From +1 to that state the H stays bonded to O, and one S–O bond lengthens from 1.63 to 2.47 Å."], "on_the_method": {"known_error": "This sort of defect wasn't checked systematically, but donors' levels deeper than 0.1 eV were 0.4 eV from measured ones on average, and anion vacancies' 0.2 eV."}}, "run_times": {"this_property": ["Our DFT code, r²SCAN DFPT permittivity and Born charges with their ground state (12 atoms, 96 k-points, further k-points of its own for the field's response): 25 s on 16 vCPUs (AMD EPYC).", "Our DFT code, RPA@r²SCAN dielectric matrix at one q-point with its ground state (12 atoms, 4 k-points, 629 empty bands, 150 eV screening cutoff): 10 s on 16 vCPUs (Intel Xeon).", "Our DFT code, DD-RSH-CAM single point (12 atoms, 64 k-points): 1.7 min on 16 vCPUs (Intel Xeon).", "Our DFT code, DD-RSH-CAM's screened stand-in single point with band energies (12 atoms, 64 k-points, bands at 3 k-points): 88 s on 16 vCPUs (Intel Xeon).", "Our DFT code, r²SCAN single point (12 atoms, 64 k-points): 7 s on 4 vCPUs (Intel Xeon 6975P-C).", "Our DFT code, HSE06 single point with band energies (12 atoms, 64 k-points, bands at 3 k-points): 55 s on 16 vCPUs (Intel Xeon).", "Our DFT code, r²SCAN single point with band energies (12 atoms, 147 k-points, bands at 4 k-points): 7 s on 4 vCPUs (AMD EPYC 9R45).", "Our DFT code, r²SCAN DFPT Γ-point phonons, permittivity and Born charges with their ground state (12 atoms, 96 k-points, further k-points of its own for the field's response): 40 s on 16 vCPUs (AMD EPYC).", "pydefect, finite-size charge corrections, 16 runs: 2 to 4 s each on 4 vCPUs, summing to 38 s.", "Its runs, timed or not, include those on the perfect crystal, and the semilocal search for the defect's structures."]}}